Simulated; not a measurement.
{"formula": "BaCu2S2", "space_group": "I4/mmm", "property": "surface energy and band edges", "of": {"face": "(1 0 3)", "termination": "Cu, with S at 0.49 Å beneath it as cut"}, "method": {"name": "r²SCAN on a slab, with HSE06 for the band edges that are marked so", "program": "dft", "known_error": "In our tests on ten faces, ionisation energies were on average 0.4 eV off in HSE06 and 0.8 in r²SCAN, and up to 1.1 and 1.7 too low (MgO), and seven faces' affinities 0.3 and 0.4 eV off on average, and up to 0.9 and 1.2; the surface energy is untested."}, "notes": ["The band edges are the crystal's own, and leave out the face's states in the gap.", "The slab is bare and stoichiometric. A learned potential (PET-OMat) chose its cut and starting positions, from which r²SCAN relaxed it, with its middle held. A reconstruction may have been missed.", "The remaining notes are on the crystal's structure and ground state.", "A real form can lie above another if it is made at high pressure or temperature. DFT can also misrank two forms, as r²SCAN puts rutile above anatase, and hcp Co above bcc.", "r²SCAN puts Cu's and Ag's filled d levels too high, so such a compound's gap is typically 0.6 to 1.1 eV too narrow, and can close."], "structure": {"cell": {"a": 3.888, "c": 12.639}, "sites": [["Ba", "2a", 0, 0, 0], ["Cu", "4d", 0, 0.5, 0.25], ["S", "4e", 0, 0, 0.3599]], "relaxed_in": "r²SCAN", "starting_structure": "a calculated one from the Materials Project", "slab": {"atoms": 35, "thickness_A": 20.0, "surface_cell": {"a": 3.89, "b": 8.82, "gamma": 102.7}}}, "values": {"surface_energy_J_per_m2": 0.45, "ionisation_energy_eV": 3.89, "electron_affinity_eV": 3.15, "ionisation_energy_hse06_eV": 4.43, "electron_affinity_hse06_eV": 2.99, "gap_at_face_eV": 0.35, "filled_surface_states_above_valence_top_eV": 0.39, "tensile_surface_stress_averaged_over_directions_N_per_m": 0.7, "outer_atoms_move_out_from_slab_middle_A": {"Cu": -0.47}}, "ground_state": {"method": "r²SCAN", "program": "dft", "energy_above_hull_meV_per_atom": 19, "magnetic_order": "none"}, "notes_on_the_results": {"notes": ["The cut breaks 12.0 Ba–S (3.27 Å) and 6.0 Cu–S (2.39 Å) bonds per nm², besides 6.0 Cu–Cu (2.75 Å) contacts, for the two new faces together.", "The remaining notes are on the crystal's structure and ground state.", "The crystal lies 19 meV per atom above another structure of this formula, one from our own calculations in space group P2_1/c.", "Another structure of this formula, a measured one (COD 1521193) in space group Pnma, lies 9 meV per atom below the crystal."]}, "run_times": {"this_property": ["The learned potential PET-OMat, first guess at the structure, which DFT may not use (5 atoms): 7 s on 4 vCPUs (AMD EPYC).", "The learned potential PET-OMat, screening and relaxations of candidate slabs, 4 runs (at most 128 atoms): from 36 s (1 face) to 5.2 min (12 faces) on 16 vCPUs (AMD EPYC), summing to 7.5 min.", "r²SCAN relaxation in a fixed cell, 8 runs (cell with vacuum): from 13 s (20 atoms, 25 k-points, 4 steps) to 55 s (60 atoms, 12 k-points, 6 steps) on 16 vCPUs (AMD EPYC), summing to 3.7 min.", "r²SCAN single point, 8 runs (cell with vacuum): from 15 s (20 atoms, 64 k-points) to 57 s (35 atoms, 32 k-points) on 16 vCPUs (AMD EPYC), summing to 4.0 min.", "r²SCAN single point, 8 runs: from 9 s (5 atoms, 384 k-points) to 23 s (25 atoms, 10 k-points, cell with vacuum) on 4 vCPUs (AMD EPYC), summing to 2.2 min.", "r²SCAN single point with band energies, 4 runs (cell with vacuum): from 36 s (30 atoms, 36 k-points, bands at 28 k-points) to 96 s (60 atoms, 20 k-points, bands at 20 k-points) on 16 vCPUs (AMD EPYC), summing to 4.5 min.", "r²SCAN single point with band energies, 2 runs (5 atoms, bands at 1 k-point): 5 s (147 k-points) and 5 s (243 k-points) on 4 vCPUs (AMD EPYC).", "HSE06 single point with band energies (5 atoms, 147 k-points, bands at 1 k-point): 11 s on 16 vCPUs (AMD EPYC).", "HSE06 single point, 4 runs (cell with vacuum): from 21 s (20 atoms, 9 k-points) to 2.1 min (40 atoms, 9 k-points) on 16 vCPUs (AMD EPYC), summing to 4.1 min.", "Together these used 6.6 vCPU-hours.", "These runs were for 4 cuts of its faces together."]}}